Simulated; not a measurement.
{"formula": "Na5CaBr7", "space_group": "Cmcm", "property": "lattice thermal conductivity", "of": {"temperature_K": 300}, "method": {"name": "the phonons' Boltzmann equation with three-phonon, four-phonon and isotope scattering, and wave-like tunnelling between branches, on forces from r²SCAN+rVV10", "program": "The DFT code, phono3py 4.13 and FourPhonon 1.3, with our own scripts for the force constants", "known_error": "In our tests near 300 K, some in PBEsol, crystals that were too anharmonic for this method or had imaginary modes came out at 0.3 to 4 times the measured value."}, "notes": ["The crystal is taken as perfectly ordered, and any mixing of its elements on one kind of site, as in a solid solution, would usually lower the conductivity, and greatly if their masses differ widely.", "An element's sites are numbered in the order in which the structure lists them.", "Wavevectors q are in the reciprocal axes of the conventional cell.", "The remaining notes are on the crystal's structure and ground state.", "The gap of a halide in r²SCAN+rVV10 is typically 25 to 35% too narrow, by our tests."], "caution": "Some of these results are doubtful; see the notes after them.", "structure": {"cell": {"a": 4.071, "b": 13.739, "c": 24.645}, "sites": [["Na", "4a", 0, 0, 0], ["Na", "8f", 0, 0.2776, 0.0709], ["Na", "8f", 0, 0.4573, 0.645], ["Ca", "4c", 0, 0.7917, 0.25], ["Br", "4c", 0, 0.4426, 0.25], ["Br", "8f", 0, 0.0909, 0.6105], ["Br", "8f", 0, 0.1913, 0.1787], ["Br", "8f", 0, 0.3635, 0.5375]], "relaxed_in": "r²SCAN+rVV10", "starting_structure": "a calculated one from the Alexandria database"}, "values": {"conductivity_W_per_m_K": null}, "ground_state": {"method": "r²SCAN+rVV10", "program": "dft", "energy_above_hull_meV_per_atom": 16, "magnetic_order": "none"}, "notes_on_the_results": {"notes": ["The conductivity isn't settled, since at 300 K the calculated widths of its phonons are on average 8.4% of their frequencies, and we trust this perturbation theory only up to 8%. The fitted force constants give no imaginary phonon.", "The solution itself came to 0.72 W/(m K), as a mean over directions. That and the figures below may be far off, and count as no values. In our tests, crystals that were too anharmonic mostly came out at 0.4 to 0.9 times their measured conductivities, but CuI at 4 times. The force constants were fitted to the forces in 54 randomly displaced supercells, with Born charges found by perturbation theory with r²SCAN.", "By direction, the solution came to 0.96 W/(m K) along a, 0.63 along b and 0.57 along c.", "The heat capacity is 1.51 MJ/(m³ K). In displacements as large as classical thermal motion's, the cubic forces are 29% of the harmonic ones. The strongest bonds set that figure, which says little of a loosely held atom. Over all the modes, most of which carry little heat, the phonons' widths are on average 8.4% of their frequencies. Four-phonon collisions make 20% of the scattering of those that carry the heat.", "Half of the heat is carried by phonons below 38 cm⁻¹, and nine tenths below 93, in a spectrum that reaches 232. Half is carried by free paths of over 4.3 nm, in modes that hold 1.5% of the heat capacity. Half is carried by phonons that are faster than 1.6 km/s, and half by those that live longer than 2.7 ps. These medians follow whichever modes still carry the heat, so more scattering can raise them.", "By frequency, in steps of 20 cm⁻¹ from zero, the shares of the heat are 19, 32, 15, 18, 8 and 3%, with 5% above 120. By branch, counted from the lowest at each wavevector, the first 6 carry 5, 16, 7, 14, 6 and 5%, and the other 72 together 47%.", "These are the 8 modes with the largest shares of the heat on this mesh of 234 wavevectors, each with its number of equivalent wavevectors, its frequency, speed and lifetime, and their joint share: branch 2 at q = (1/13, 1/3, 0), ×4, 19 cm⁻¹, 1.8 km/s, 36 ps, 4.9%; branch 4 at q = (1/13, 0, 0), ×2, 24 cm⁻¹, 3.5 km/s, 15 ps, 3.9%; branch 4 at q = (0, 0, 1/3), ×2, 15 cm⁻¹, 3.2 km/s, 22 ps, 3.2%; branch 2 at q = (1/13, 1/3, 1/3), ×8, 20 cm⁻¹, 1.7 km/s, 15 ps, 3.0%; branch 5 at q = (1/13, 0, 1/3), ×4, 27 cm⁻¹, 3.0 km/s, 9.2 ps, 2.8%; branch 4 at q = (0, 1/3, 0), ×2, 26 cm⁻¹, 2.8 km/s, 11 ps, 2.5%; branch 2 at q = (0, 0, 1/3), ×2, 8 cm⁻¹, 1.8 km/s, 36 ps, 1.6%; branch 7 at q = (1/13, 1/3, 1/3), ×8, 38 cm⁻¹, 2.9 km/s, 2.6 ps, 1.6%. The modes nearest Γ also stand for the longer waves that the mesh misses, so their shares, and those of the lowest frequencies, depend on the mesh. The four-phonon rates are sampled at random, so the lifetime and share of a mode that is scattered mostly that way can be far off.", "It would be 19% higher without four-phonon scattering, the same with one isotope of each element, and the same by relaxation times, which treat every collision as resisting the flow. Tunnelling between modes gives 38% of it, or 0.27 W/(m K), which is left out of the shares of the heat above. Our own correction for the longest sound waves, which phono3py's mesh samples poorly, gives 7% of the conductivity. In grains of 100 nm, whose walls scatter every phonon, it is 0.66 W/(m K), or 92% as much. That includes 0.27 W/(m K) of tunnelling, which was calculated again with the walls' scattering added to the modes' widths. Of the heat in those grains, tunnelling aside, half is carried below 46 cm⁻¹ and nine tenths below 95, and the lowest three branches carry 25%. With tunnelling, the conductivity within such a grain is 0.89 W/(m K) along a, 0.57 along b and 0.53 along c. Tunnelling isn't calculated again for the mean values without four-phonon scattering and with one isotope of each element, but is held at 0.27 W/(m K).", "By the fitted force constants, the lowest optical mode at Γ is 8 cm⁻¹, moving the atoms mostly along b, with 78% of its kinetic energy on Br (37% on Br2 and 27% on Br4) and 15% on Na; and the lowest mode of the waves that double the cell, at q = (0, 0, 1/2), is 11 cm⁻¹, moving the atoms mostly along b, with 79% of its kinetic energy on Br (25% on Br2 and 24% on Br4) and 16% on Na. Under 40 cm⁻¹ the fit can be off by tens of cm⁻¹, and can hide a weak instability. A mode can be low because its atoms are heavy, so these shares needn't show which atom is held most loosely.", "At 300 K its phonons are strongly damped. Heat then also shifts their frequencies, which is left out, and can change the value by a third or more.", "In its harmonic spectrum, by frozen waves, a mode at Γ or on the zone's boundary is too soft, beside the calculation's noise, to be sure of its frequency or that it's real."]}, "run_times": {"this_property": ["Drawing of randomly displaced supercells: 2 s on 4 vCPUs (Intel Xeon).", "r²SCAN+rVV10 single point, 58 runs: from 6 s (78 atoms, 3 k-points) to 74 s (130 atoms, 3 k-points) on 16 vCPUs, summing to 18 min.", "r²SCAN DFPT permittivity and Born charges with their ground state (26 atoms, 20 k-points, further k-points of its own for the field's response): 40 s on 16 vCPUs (Intel Xeon).", "phono3py and FourPhonon, phonon Boltzmann transport with three-phonon scattering and randomly sampled four-phonon processes, after a fit of force constants to given forces (26 atoms, 234 three-phonon q-points): 8.8 min on 16 vCPUs (AMD EPYC).", "Together these used 7.4 vCPU-hours."]}}